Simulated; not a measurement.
{"formula": "Cu2InBSe4", "space_group": "I-4", "property": "point defect", "of": {"defect": "N on Se's site"}, "method": {"name": "DD-RSH-CAM supercell at one k-point, with the atoms held where r²SCAN left them after a search in PBEsol, and corrected for its size", "program": "VASP 6.6.1, with our DFT code for the band gap and the permittivities, our DFT code for the step to the valence-band top, and pydefect 0.10.1 for the correction", "known_error": "Four deep acceptors' levels were 0.4 to 1.2 eV deeper than measured. Any check of this hybrid's levels against measurement, here or in the notes, used r²SCAN's step from the supercell's highest filled level to the valence-band top. None was repeated with the hybrid's own step, which is used here. That step is calculated in our DFT code, and is taken to be the same in VASP."}, "notes": ["Charges from +1 to −1 were calculated, in a supercell of 48 atoms whose images lie 10.3 Å apart. There, at one mean-value k-point, away from Γ, VASP relaxed seven defect structures with PBEsol, and then, with r²SCAN, the best at each charge that the defect held. A relaxation stops, often at its first step in the second functional, once it is predicted to gain under 4 meV more in the first or 8 meV in the second, and that gain is counted. One that runs out of steps may have up to 50 meV left. The size correction (after Kumagai and Oba) uses a static permittivity of 11.8.", "Only the nearest neighbours are listed, so longer bonds may be left out.", "The remaining notes are on the crystal's structure and ground state.", "r²SCAN puts Cu's and Ag's filled d levels too high, so such a compound's gap is typically 0.6 to 1.1 eV too narrow, and can close."], "caution": "Some of these results are doubtful; see the notes after them.", "structure": {"cell": {"a": 5.515, "c": 10.827}, "sites": [["Cu", "2a", 0, 0, 0], ["Cu", "2c", 0, 0.5, 0.25], ["In", "2b", 0, 0, 0.5], ["B", "2d", 0, 0.5, 0.75], ["Se", "8g", 0.2059, 0.2615, 0.8579]], "relaxed_in": "r²SCAN", "starting_structure": "a calculated one from the Open Quantum Materials Database"}, "values": {"host_band_gap_eV": 2.12, "stable_charges": [0, -1], "transition_levels": [{"charges": "0/-1", "above_valence_band_eV": 0.48, "below_conduction_band_eV": 1.64}]}, "ground_state": {"method": "r²SCAN", "program": "our DFT code", "energy_above_hull_meV_per_atom": 51, "magnetic_order": "none"}, "notes_on_the_results": {"notes": ["VASP then ran DD-RSH-CAM on two of the defect's structures and on the perfect cell, with the atoms held. Those are the states that were stable in r²SCAN or might become so, and the hybrid hasn't tested any other charge. The valence-band top is the perfect cell's highest level, moved by DD-RSH-CAM's own step from its k-point to the true top, and the gap of 2.1 eV is DD-RSH-CAM's by our DFT code. The step from the perfect cell's highest filled level to the valence-band top is 0.20 eV, by two DD-RSH-CAM runs in our DFT code on r²SCAN's structures: the perfect supercell at its one k-point, and the crystal's own cell on a k-mesh. Having only one k-point shifts that level, usually downwards through the exact exchange, and counting the step from it cancels that error. DD-RSH-CAM's share of exact exchange falls from 100% at short range to 11% at long range, which is the inverse of the crystal's electronic permittivity, and is half way between at 0.4 Å. In our tests DD-RSH-CAM gives Cu₂O its measured gap, but makes those of CuCl, CuBr and CuI 0.5 to 0.8 eV too wide.", "As the Fermi level rises through the gap, the defect's charge goes from 0 to −1. (0/−1) lies 0.48 eV above the valence-band top and 1.64 eV below the conduction-band bottom. No positive state was found to be stable in the gap.", "Counting from the valence-band top, the study from r²SCAN's energies, in HSE06's gap of 1.7 eV, has (0/−1) shallow, about 0.087 eV from the valence-band top by a hydrogen-like model.", "At a charge of −1, it has 1 B at 1.43 Å, 2 Cu at 1.97 Å and 1 In at 2.17 Å, where Se had 1 B at 2.09 Å, 2 Cu at 2.40 to 2.46 Å and 1 In at 2.59 Å, and lies 0.3 Å off the site, and 2 Cu atoms have moved 0.8 Å towards the defect's site. At a charge of 0, with one unpaired electron and 82% of the atoms' spin on one Cu, it has 1 B at 1.43 Å, 2 Cu at 1.96 Å and 1 In at 2.19 Å, where Se had 1 B at 2.09 Å, 2 Cu at 2.40 to 2.46 Å and 1 In at 2.59 Å, and lies 0.3 Å off the site, and 2 Cu atoms have moved 0.7 to 0.8 Å towards the defect's site.", "At a charge of 0, DD-RSH-CAM leaves a force of 1.2 eV/Å, net of any in the perfect cell, on an atom, so that state might gain up to some tenths of an eV by relaxing."]}, "run_times": {"this_property": ["Our DFT code, r²SCAN DFPT permittivity and Born charges with their ground state (8 atoms, 128 k-points, 432-point k-mesh for the density and further k-points of its own for the field's response): 9.1 min on 4 vCPUs (Intel Xeon Platinum 8488C).", "Our DFT code, RPA@r²SCAN dielectric matrix at one q-point with its ground state (8 atoms, 4 k-points, 687 empty bands, 150 eV screening cutoff): 7 s on 16 vCPUs (AMD EPYC).", "Our DFT code, DD-RSH-CAM single point (8 atoms, 5×5×5 k-mesh): 91 s on 16 vCPUs (AMD EPYC).", "Our DFT code, DD-RSH-CAM's screened stand-in single point with band energies (8 atoms, 5×5×5 k-mesh, bands at 2 k-points): 79 s on 16 vCPUs (AMD EPYC).", "Our DFT code, r²SCAN single point (8 atoms, 4×4×4 k-mesh): 8 s on 4 vCPUs (AMD EPYC).", "Our DFT code, HSE06 single point with band energies (8 atoms, 5×5×5 k-mesh, bands at 2 k-points): 72 s on 16 vCPUs (AMD EPYC).", "Our DFT code, r²SCAN single point with band energies (8 atoms, 128 k-points, bands at 4 k-points): 11 s on 4 vCPUs (AMD EPYC).", "Our DFT code, r²SCAN DFPT Γ-point phonons, permittivity and Born charges with their ground state (8 atoms, 128 k-points, 432-point k-mesh for the density and further k-points of its own for the field's response): 2.2 min on 16 vCPUs (AMD EPYC).", "pydefect, finite-size charge corrections, 7 runs: 2 to 3 s each on 4 vCPUs, summing to 15 s.", "Our DFT code, DD-RSH-CAM single point of the perfect supercell for the step to the valence-band top (48 atoms, 1 k-point): 29 s on 16 vCPUs (Intel Xeon).", "Our DFT code, DD-RSH-CAM single point with band edges for the step to the valence-band top (8 atoms, 125 k-points): 21 s on 16 vCPUs (Intel Xeon).", "Its runs, timed or not, include those on the perfect crystal, and the semilocal search for the defect's structures."]}}